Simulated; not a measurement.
{"formula": "RbGd(SeO4)2", "space_group": "C2/m", "property": "Mössbauer parameters", "of": {"nucleus": "155Gd"}, "method": {"name": "r²SCAN", "program": "dft", "known_error": "In our tests its isomer shifts missed 17 measured ones by 0.02 mm/s on average, of a range of 0.7."}, "notes": ["The parameters are for atoms at rest. Velocities are for the γ ray of 86.5 keV. The coupling is eQVzz, for the ground level's tabulated quadrupole moment Q of +1270 mb (Stone, IAEA, INDC(NDS)-0833, 2021).", "The isomer shift is against a source in SmPd₃, from the density at the nucleus by a straight line that is fitted to the measured shifts of 17 sites. Thirteen of those sites are in closely related silicides, and none is in an oxide. In our tests on three metals, Vzz was 0.4 to 1.6 times the measured one.", "Spin–orbit coupling is left out, which can move the gradients at and beside Gd. In our tests it moved some heavy elements' by next to nothing, and Bi's in Bi₂Se₃ by over half.", "The gradients are those of the magnetic state, whose order, uneven filling of the orbitals or slight distortion can give a site a gradient or an asymmetry that the structure's symmetry forbids.", "The remaining notes are on the crystal's structure and ground state.", "The gap in r²SCAN is typically 20 to 30% too narrow, by our tests.", "r²SCAN can choose the wrong magnetic order, or give one to a crystal that really has none."], "caution": "The crystal's structure or ground state is in some doubt; see the notes after the results.", "structure": {"cell": {"a": 9.061, "b": 5.788, "c": 8.591, "beta": 93.74}, "sites": [["Rb", "2a", 0, 0, 0], ["Gd", "2c", 0, 0, 0.5], ["Se", "4i", 0.3725, 0, 0.7185], ["O", "4i", 0.2438, 0, 0.5737], ["O", "4i", 0.3093, 0, 0.8898], ["O", "8j", 0.0239, 0.2685, 0.3051]], "relaxed_in": "r²SCAN", "starting_structure": "a guess, made by putting other elements into another crystal's structure, and relaxing or resizing it with learned potentials"}, "values": {"sites": {"Gd": {"isomer_shift_mm_per_s": 0.55, "quadrupole_coupling_mm_per_s": -2.9, "Vzz_1e21_V_per_m2": -6.59, "asymmetry": 0.31, "Vzz_axis": "at 34° to its shortest bond (to O)"}}}, "ground_state": {"method": "r²SCAN", "program": "dft", "energy_above_hull_meV_per_atom": 0, "magnetic_order": "ferromagnetic", "kind_of_order_is_decided_in_this_method": false}, "notes_on_the_results": {"notes": ["No hyperfine field is given, since in our tests at Eu and Gd its contact part was 3 to 8 times the whole measured field.", "The remaining notes are on the crystal's structure and ground state.", "Learned potentials relaxed some other structures of this formula and put them higher, and DFT didn't calculate them, so one may still be lower.", "The magnetic order is undecided, since the lowest states are too close to rank with confidence.", "The gap depends on the order: in r²SCAN and on the same k-points, another state, with opposed spins and no net moment, has a gap that is 0.07 eV wider."]}, "run_times": {"this_property": ["r²SCAN single point with electric field gradients (12 atoms, 192 k-points, spin-polarised): 19 s on 16 vCPUs (AMD EPYC)."]}}